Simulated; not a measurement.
{"formula": "Cu3SbSe4", "space_group": "P-43m", "property": "Mössbauer parameters", "of": {"nucleus": "121Sb"}, "method": {"name": "r²SCAN", "program": "dft", "known_error": "In our tests its isomer shifts missed 16 measured ones by 0.5 mm/s on average, and its quadrupole couplings missed 83 measured ones of various elements, three of them Sb's, by 10% in the median."}, "notes": ["The parameters are for atoms at rest. Velocities are for the γ ray of 37.13 keV.", "The isomer shift is against InSb, from the density at the nucleus by a straight line that is fitted to the measured shifts of 16 sites. In our tests that line put InSb itself at +0.47 mm/s, and not at zero. How well it ranks similar crystals hasn't been tested.", "The values leave out spin–orbit coupling.", "The remaining notes are on the crystal's structure and ground state.", "r²SCAN puts Cu's and Ag's filled d levels too high, so such a compound's gap is typically 0.6 to 1.1 eV too narrow, and can close."], "values": {"sites": {"Sb": {"isomer_shift_mm_per_s": -2.83, "quadrupole_coupling_mm_per_s": 0}}}, "structure": {"cell": {"a": 5.658}, "sites": [["Cu", "3c", 0, 0.5, 0.5], ["Sb", "1a", 0, 0, 0], ["Se", "4e", 0.2671, 0.2671, 0.2671]], "relaxed_in": "r²SCAN", "starting_structure": "a guess, made by putting other elements into a known structure and scaling its cell"}, "ground_state": {"method": "r²SCAN", "program": "dft", "energy_above_hull_meV_per_atom": 0, "magnetic_order": "none"}, "notes_on_the_results": {"notes": ["By Löwdin's projections, Sb's valence shell holds 1.68 s and 2.57 p electrons. These counts move charge from anions to cations, so they compare only between sites with like neighbours, and to about 0.03 electron. In a few test crystals an s electron was worth about −19 mm/s of shift, and a p electron +1."]}, "run_times": {"this_property": ["r²SCAN single point with electric field gradients, 2 runs (8 atoms): 27 s (11×11×11 k-mesh) and 42 s (2,000 k-points) on 4 vCPUs (AMD EPYC).", "r²SCAN single point (8 atoms, 500 k-points): 22 s on 4 vCPUs (AMD EPYC).", "Together these used 6.1 vCPU-minutes."]}}